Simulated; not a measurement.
{"film": "amorphous Ga–Zn oxide (Ga:Zn = 1:5)", "defect": "one H in an oxygen vacancy", "method": "Plane-wave PAW DFT in VASP 6.6.1, with the potentials In_d, Ga_d_GW, Zn, O and H, at 450 eV, in a periodic amorphous cell of about 72 metal atoms, made self-consistent at the one k-point (¼, ¼, ¼). Each run begins with a rough one in PBEsol, which in a charged cell gives a BRMIX warning, as it starts from neutral atoms. Every run is a single point at a structure that r²SCAN relaxed in our DFT code, in a cell that a learned potential had quenched. A defect's structure is a minimum from a search about one site. It needn't be the lowest there, nor its charge the stable one. The cell has one defect for about 100 O, and a uniform background cancels any charge. Its O are matched to the perfect film's by the least movement, which also names any vacant site, and a distance from the defect is from the nearest of that site and its H. r²SCAN and LAK are meta-GGAs, and HSE06 is a screened hybrid. A quadrupole coupling, as NMR sees it, is C_Q = eQV_zz/h, where V_zz is the largest principal value in size of the electric field gradient at the nucleus, with the atoms at rest and no spin. η is that tensor's asymmetry, from 0 to 1, and near 1 the sign of C_Q means little. Q is 2.85783 for ²H, −25.58 for ¹⁷O, 772 for ¹¹⁵In, 107 for ⁷¹Ga and 122 for ⁶⁷Zn, in mb (Pyykkö, Mol. Phys. 116, 1328, 2018), the last good to 8%. The cores are frozen, so their polarisation is left out. The atoms described are any H, any hydroxyl's O, the nearest metal to any H on metal and, where electrons are trapped, the nearby metal or pair of metals whose spheres gain most s electrons in r²SCAN. Beside an H, those must also match the metals that hold the electrons in our DFT code. If that leaves no O or no metal, the most changed one is added, which is that within 4 Å whose 1s level the defect moves most, up or down. In, Ga and Zn count as bonded to O within 2.65, 2.35 and 2.5 Å, and to H within 2.45, 2.2 and 2.25, and H to O within 1.3.", "film's_making": "The film is modelled by 7 cubic, periodic and stoichiometric cells of 150 atoms, with no surface and no hydrogen of their own. A learned potential cooled each from a melt, at 30 K/ps from 1,900 to 700 K, at no pressure. Most compositions were cooled more slowly, but those like this one then tend to crystallise. 1 more of this film's cells was dropped for beginning to crystallise. r²SCAN relaxed the cells to zero pressure, though a cube keeps a shear stress of about 1 GPa, and aged them: it put a vacancy (neutral, and +2) or a proton at each O, or a hydride beside each metal atom, relaxed, undid that and relaxed again, and kept any form that was over 0.04 eV lower with no O–O or metal–metal bond. A wider search can still find lower ones. A sputtered or ALD film isn't made so, and its structure may differ.", "known_errors": "Against PySCF's r²SCAN with all electrons in 11 small molecules, the gradients at In, Ga and Zn were on average 10 to 12% too small with the usual potentials, and 2 to 4% with semicore ones, which free the next s and p shells. With either they were about 4% too small at O, and 3% too large at H. In four cells of amorphous InGaZnO₄, semicore potentials raised In's by 10%, Ga's by 9% and Zn's by 4%. No value here is corrected for that. In five defects' cells with the usual potentials, a cutoff of 600 eV or four k-points moved an element's in r²SCAN by under 1% on average. No larger cell was tried, and no second code has repeated a film.", "lab_check": "Against seven measured couplings of Zn, Ga and O in crystalline oxides and hydroxides, r²SCAN's median miss was 20%, which misses our bar of 15%, LAK's 20% and HSE06's 18%. r²SCAN's were 20 to 26% too small at three Ga, 43% at the one Zn, and up to 17% too large at three O. With semicore potentials, which we tried afterwards, its median miss was 18%. We found none at In or H, or in a film.", "series": "Quadrupole couplings: single H atoms in oxygen vacancies in amorphous Ga–Zn oxide (Ga:Zn = 1:5)", "cell": {"name": "cell 6, site 91", "atoms_with_no_defect": "Ga12 Zn60 O78", "side_Å": 12.24, "film's_density_g/cm³": 5.27}, "charge": "+1", "hydrogen_is": "H on metal", "metals_about_the_vacant_site_in_the_perfect_film": "GaZn2", "atoms_within_4_Å_of_the_defect_or_described_below,_by_their_numbers_in_this_cell,_xyz_in_Å": "the vacant site: 0.33 -0.39 0.67; H 149: 0.00 0.00 0.00; Zn 44: 1.26 -0.72 -0.74; Zn 41: -1.43 -0.85 0.24; Ga 7: 1.90 -1.21 2.34; O 91: 2.70 -1.01 0.70; O 134: -1.75 -0.45 2.22; O 110: 1.30 0.37 3.09; O 87: 0.71 -2.60 2.22; Zn 49: -0.57 1.07 2.82; Zn 19: 0.25 -3.21 0.29; O 131: -2.34 -0.51 -1.56; O 114: 1.93 0.24 -2.24; O 89: 1.54 -2.65 -1.04; O 127: -1.66 -2.76 0.33; Zn 36: 0.65 1.68 -2.55; O 108: 0.13 2.58 1.85; Zn 66: -0.91 -2.00 3.16; Zn 37: -2.64 1.51 -1.12; O 111: -1.14 2.41 -2.05; O 78: -2.74 1.77 0.85; Zn 65: 1.34 3.54 0.66; Zn 60: 4.11 0.26 1.09; O 98: -0.29 0.42 -3.83; Ga 5: -1.80 -0.52 -3.39; Zn 29: -1.64 3.29 1.39; Zn 16: 3.53 -2.39 -0.54; Zn 67: 2.08 2.37 2.95", "nuclei": [{"nucleus": "²H of atom 149", "is": "an H on metal", "neighbours_(and_how_many_O_each_metal_has)": "Zn at 1.63 Å (3 O), Zn at 1.68 Å (3 O); nearest O at 2.86 and 2.86 Å", "C_Q_MHz": {"r²SCAN": 0.065, "LAK": 0.066, "HSE06": 0.067}, "η": {"r²SCAN": 0.43, "LAK": 0.42, "HSE06": 0.43}}, {"nucleus": "¹⁷O of atom 91", "is": "the most changed O within 4 Å", "neighbours_(and_how_many_O_each_metal_has)": "Ga at 1.83 Å (4 O), Zn at 1.93 Å (4 O), Zn at 2.03 Å (4 O), Zn at 2.06 Å (3 O)", "from_the_defect_Å": 2.45, "in_the_perfect_film": "Ga at 1.85 Å (5 O), Zn at 1.89 Å (4 O), Zn at 1.97 Å (4 O), Zn at 2.14 Å (4 O)", "moved_from_there_Å": 0.22, "in_the_perfect_film_in_r²SCAN": {"C_Q_MHz": -3.4, "η": 0.82}, "C_Q_MHz": {"r²SCAN": -2.93, "LAK": -2.8, "HSE06": -3.09}, "η": {"r²SCAN": 0.26, "LAK": 0.17, "HSE06": 0.32}}, {"nucleus": "⁶⁷Zn of atom 44", "is": "the nearest metal to an H on metal", "neighbours": "O at 1.90, 1.97 and 2.06 Å; H at 1.63 Å; nearest metal Zn at 2.83 Å", "from_the_defect_Å": 1.63, "in_the_perfect_film": "O at 1.87, 1.88, 2.01 and 2.14 Å; nearest metal Zn at 2.76 Å", "moved_from_there_Å": 0.2, "in_the_perfect_film_in_r²SCAN": {"C_Q_MHz": 34.4, "η": 0.73}, "C_Q_MHz": {"r²SCAN": 23.6, "LAK": 24.1, "HSE06": 24.3}, "η": {"r²SCAN": 0.16, "LAK": 0.16, "HSE06": 0.16}}], "other_atoms_within_4_Å": {"columns": "the atom (and its neighbours), its distance from the defect in Å, C_Q in MHz in the perfect film in r²SCAN, the same here in r²SCAN, LAK and HSE06, and η here in r²SCAN", "rows": ["Zn 41 (3 O and 1 H, was 4 O) 1.68 -19.4 22.1 22.6 22.3 0.35", "Ga 7 (4 O, was 5 O) 2.44 15.2 18.2 18.3 19.0 0.41", "O 134 (Zn4, was Zn5) 2.60 -2.65 -2.15 -2.03 -2.21 0.35", "O 110 (GaZn3) 2.71 -2.86 -2.96 -2.85 -3.08 0.17", "O 87 (GaZn3) 2.72 2.85 -2.65 -2.55 -2.75 0.52", "Zn 49 (4 O) 2.75 -17.3 -14.6 -15.0 -15.2 0.63", "Zn 19 (4 O) 2.84 16.6 20.5 20.9 21.2 0.26", "O 131 (GaZn3) 2.86 -3.34 -3.22 -3.11 -3.33 0.86", "O 114 (Zn4) 2.96 2.47 2.46 2.28 2.59 0.41", "O 89 (Zn4) 3.08 -1.68 -1.66 -1.66 -1.65 0.75", "O 127 (Zn4) 3.11 2.14 2.21 -2.16 2.28 0.98", "Zn 36 (4 O) 3.12 29.7 28.3 28.8 28.6 0.09", "O 108 (Zn4, was Zn5) 3.18 3.64 4.40 4.11 4.55 0.71", "Zn 66 (4 O) 3.22 10.8 -7.8 -7.9 -8.2 0.57", "Zn 37 (4 O) 3.24 -13.8 -14.8 -15.1 -15.3 0.58", "O 111 (GaZn3) 3.36 1.92 1.86 1.68 1.96 0.65", "O 78 (Zn4) 3.37 -2.10 2.15 2.12 2.17 0.79", "Zn 65 (4 O) 3.84 -17.4 -15.4 -15.6 -16.2 0.66", "Zn 60 (4 O) 3.86 17.6 13.4 13.6 13.7 0.46", "O 98 (GaZn3) 3.86 -3.83 -3.83 -3.68 -3.97 0.47", "Ga 5 (4 O) 3.87 7.3 7.0 7.0 7.4 0.48", "Zn 29 (4 O) 3.93 34.7 34.0 34.8 34.3 0.31", "Zn 16 (4 O) 3.96 22.4 24.0 24.5 24.3 0.51", "Zn 67 (5 O) 3.99 24.8 -22.6 -23.1 -23.5 0.69"]}, "run_times": ["r²SCAN ground state, with core levels and field gradients, in VASP, 2 runs (150 atoms): 393 to 452 s each on 16 vCPUs (AMD EPYC).", "LAK ground state, with core levels and field gradients, in VASP (150 atoms): 315 s on 16 vCPUs (AMD EPYC).", "HSE06 ground state, with core levels and field gradients, in VASP (150 atoms): 1,824 s on 16 vCPUs (Intel Xeon)."]}